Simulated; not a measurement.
{"film": "amorphous In–Ga–Zn oxide (In:Ga:Zn = 3:1:1)", "defect": "one added Cl", "series": "Added Cl atoms in amorphous In–Ga–Zn oxide (In:Ga:Zn = 3:1:1), from site to site", "method": "Plane-wave PAW DFT in our DFT code, at the one k-point (¼, ¼, ¼) and at the film's own fixed lattice. r²SCAN found the structures, with the middle of a smooth cutoff at 330 eV in the searches and then at 540 eV. HSE06, DD-PBE0 and HISS are single points at those structures, at 510 eV. DD-PBE0 has 1/ε∞ = 0.26 of exact exchange, by the film's calculated ε∞, and HISS is a double range-separated hybrid. An even number of electrons was relaxed without spin, and then tested for a lower magnetic state in r²SCAN, but not in the hybrids. \"HSE06, relaxed\" is no single point, but has each structure converged again in HSE06. At each charge DFT relaxed starting structures about the site. Where a first round of those gave a form of the wanted sort, with an even number of electrons, a learned potential proposed more. The lowest form of that sort was taken, which needn't be the lowest in the cell. Where hops were searched, it then settled, step by step, into any lower minimum that it reaches with its charge kept, either over less than 0.2 eV or, if that minimum is no hop away, by a way no higher than its lowest hop. The film wasn't annealed about it. Only the ion Cl⁻ was searched, between the film's atoms or in the place of an O that it pushes out. The first starts lay within about 3.5 Å of the chosen O, and were followed wherever they relaxed to. A formation energy has the Fermi level at the same method's conduction edge, counts Cl from ½Cl₂ at rest, and has Kumagai and Oba's correction for a charge's images. The edges are from a 2×2×2 mesh through Γ. Electrons that spread over more than a quarter of the atoms are the band's, and give no value. Atoms' charges and spins, lengths and harmonic wavenumbers are r²SCAN's, the last with all but the defect's own atoms held. A free energy adds the ideal gases, those atoms' modes and an O₂'s spin states, less the chosen O's three modes for each O of the film that those atoms include or replace, and no other change in the film's vibrations or edges. To see whether the glass itself had relaxed, each of r²SCAN's forms was undone and relaxed, which can miss a gain. A form one hop away wasn't, and may include one. It's the end of a hop that was recorded, and others may end lower. In, Ga and Zn count as bonded to O, F or N within 2.65, 2.35 and 2.5 Å, and to Cl within 0.35 more. Two anions are bonded within 2.1 Å, or 2.3 with Cl. A metal's count of O leaves out an added O₂. Its bond to O is broken or made if it passes that length by 0.15 Å on both sides. Coordinates are in Å from the middle of the defect's anions, or from the O that has most of a lone hole, as are a form's distances to the chosen site and to other forms. The film's change leaves out any atom that is added or taken out, with its bonds.", "film's_making": "The film is modelled by 8 cubic, periodic and stoichiometric cells of 168 atoms, with no surface and no hydrogen of their own. A learned potential cooled each from a melt, at 10 K/ps from 1,900 to 700 K, at no pressure. r²SCAN relaxed the cells to zero pressure, though a cube keeps a shear stress of about 1 GPa, and aged them: it put a vacancy (neutral, and +2) or a proton at each O, or a hydride beside each metal atom, relaxed, undid that and relaxed again, and kept any form that was over 0.04 eV lower with no O–O or metal–metal bond. A wider search can still find lower ones. A sputtered or ALD film isn't made so, and its structure may differ.", "known_errors": "At 30 sites of ten such defects in three compositions, r²SCAN's search was repeated with up to twice the starts and other random shakes. Of their 55 forms, 51 kept their energy within 0.05 eV. The other four differed by 0.3 to 0.5 eV (20 to 35% of r²SCAN's mean gap), two each way, so a search can miss a lower form. In cells four times as large, relaxed again in r²SCAN at the lower cutoff and with no new search, 55 formation energies moved by 0.13 eV, and 39 levels by 0.12 (root mean squares; both about 9% of that gap). Those of charged added O, of two holes and of two trapped electrons moved by up to 0.5. At the same structures, 16 r²SCAN levels differed in VASP by 0.04 eV, and 47 formation energies by 0.08 (root mean squares; 3 and 6% of that gap).", "lab_check": "No energy or level of this defect in an amorphous film was compared with a measurement, so those and their trends with composition are unchecked. In crystals, the enthalpies of making ZnCl₂, GaCl₃ and InCl₃ from their metals' oxides and Cl₂, with O₂ given off, were compared with measured ones, at 298 K and with r²SCAN's harmonic modes. HSE06's were 0.06 eV off for each Cl (a root mean square; 25% of these small enthalpies), within our bar of 0.2 eV, r²SCAN's 28%, DD-PBE0's 24% and HISS's 9%. HSE06's changes between metals were off by 12% of the measured changes, within our bar of 50%. None has dispersion, which would lower these open crystals, so errors may cancel there. HSE06's gap of amorphous InGaZnO₄ is 21% under measured ones, and DD-PBE0's and HISS's are 8 to 9% over.", "cell": {"atoms": "In42 Ga14 Zn14 O98", "side_Å": 13.01, "film's_density_g/cm³": 6.27}, "site": "cell 1, site 124, an O that was chosen at random, apart from its cell's others", "cell's_gap_eV": {"r²SCAN": 1.2, "HSE06": 2.21, "DD-PBE0": 3.0, "HISS": 3.12, "HSE06, relaxed": 2.32}, "calculated_static_permittivity_in_the_correction": 13.9, "charges": [{"charge": "−1", "starting_structures": "45", "it_is": "a chloride ion", "its_anions": [{"atom": "Cl", "its_metals_(and_how_many_O_each_has)": "In at 2.66 Å (5 O), In at 2.77 Å (4 O)", "Bader_charge_e": -0.69}], "from_the_chosen_site_Å": 2.7, "film's_change": {"furthest_move": "Zn by 0.83 Å", "move_over_0.5_Å": "1 Zn and 2 O", "bonds_broken": "1 Zn–O", "bonds_made": "1 Zn–O"}, "atoms_within_3.5_Å_xyz": "Cl 0.00 0.00 0.00; In -1.42 -2.21 -0.43; In 2.52 0.02 1.14; O -1.76 -1.02 -2.23; Zn 1.57 2.33 -1.12; O -1.19 -0.51 2.76; O 2.30 1.94 0.62; O 0.23 -3.04 0.79; O 1.40 1.10 -2.67; O 2.97 -1.18 -0.56; In -0.09 -0.38 -3.25; O -3.19 -1.12 0.24; In 1.68 -2.93 -0.74; O 1.89 -1.17 2.67", "its_own_atoms'_wavenumbers_cm⁻¹": [210, 164, 129], "formation_energy_eV": {"r²SCAN": -1.08, "HSE06": -0.9, "DD-PBE0": -1.27, "HISS": -1.42, "HSE06, relaxed": -0.93}, "of_which_the_images'_correction_in_r²SCAN_eV": 0.1, "to_add_for_a_free_energy_eV": {"against": "1 bar of Cl₂", "100 °C": 0.33}}], "notes": ["At charge −1, the film doesn't go back once the defect is undone, but in r²SCAN stays 0.05 eV over where it began."], "note_on_the_runs": "A run of rough relaxations has up to four, with the time of all and the steps of the longest.", "run_times": ["rough r²SCAN relaxations of a search, in our DFT code, 13 runs (168 to 169 atoms): 86 to 1,918 s each on 4 vCPUs (AMD EPYC, Intel Xeon).", "relaxations with a learned potential, and not DFT (169 atoms): 4 s on one shared H100.", "r²SCAN relaxation and single point, in our DFT code, 2 runs (168 to 169 atoms): 164 to 226 s each on 8 vCPUs (AMD EPYC).", "single points in HSE06, DD-PBE0, HISS, with the search for lower states, in our DFT code (169 atoms): 56 s on one H100.", "HSE06 relaxation and single point, in our DFT code (169 atoms): 36 s on one H100.", "r²SCAN force constants by finite differences, in our DFT code, 2 runs (168 to 169 atoms): 298 to 344 s each on 8 vCPUs (AMD EPYC, Intel Xeon).", "the molecule Cl₂ in each method, with its modes, in our DFT code (2 atoms): 277 s on 8 vCPUs (Intel Xeon).", "rough r²SCAN relaxations of a search, in our DFT code (168 atoms): 60 s on 8 vCPUs (AMD EPYC).", "r²SCAN relaxation and single point, in our DFT code (168 atoms): 18 s on one H200.", "single points in HSE06, DD-PBE0, HISS, with the search for lower states, in our DFT code (168 atoms): 39 s on one H200.", "HSE06 relaxation and single point, in our DFT code (168 atoms): 21 s on one H200.", "single points in r²SCAN, HSE06, DD-PBE0, HISS, with the search for lower states, in our DFT code (168 atoms): 128 s on one H200.", "single points in HSE06, with the search for lower states, in our DFT code (168 atoms): 41 s on one H200."]}